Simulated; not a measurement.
{"formula": "WSe2", "space_group": "P6_3/mmc", "property": "relaxed structure and ground state", "method": {"name": "r²SCANh", "program": "dft", "in_general": "The crystal is relaxed with density functional theory in a plane-wave PAW code, using r²SCANh, a hybrid of r²SCAN with a tenth of exact exchange, with spin. DFT starts from a learned potential's guess (PET-MAD or PET-OMat) where that lies near the starting structure, and from the starting structure too where the guess goes far. A few collinear magnetic orders are tried wherever a moment survives, and the relaxation keeps the starting symmetry unless such an order lowers it. All this is at 0 K, for perfectly ordered crystals, without zero-point energy, spin–orbit coupling, a Hubbard U or long-range dispersion forces. Here r²SCAN relaxes each crystal first and searches its magnetic orders. r²SCANh then relaxes it again on a coarser k-mesh, and its energy is corrected to the usual mesh by the change that r²SCAN shows between the two. That leaves an error of about 2 meV per atom in an insulator, and up to 20 in a metal. Where both functionals give a crystal no moments and a gap of over 0.15 eV, and r²SCAN shows that the coarser mesh displaces its structure, that is corrected in the same way."}, "values": {"volume_Å3_per_atom": 21.62, "density_g_per_cm3": 8.75, "formation_energy_eV_per_atom": -0.629, "band_gap_eV": 1.8, "least_direct_gap_eV": 2.02, "magnetic_order": "none"}, "structure": {"cell": {"a": 3.303, "c": 13.731}, "sites": [["W", "2c", "1/3", "2/3", 0.25], ["Se", "4f", "1/3", "2/3", 0.6293]], "relaxed_in": "r²SCANh", "starting_structure": "a measured one from the Crystallography Open Database", "before_relaxation": {"space_group": "P6_3/mmc", "cell": {"a": 3.282, "c": 12.96}, "sites": [["W", "2c", "1/3", "2/3", 0.25], ["Se", "4f", "1/3", "2/3", 0.6211]]}}, "measured": ["Measured at an unlisted temperature: a = 3.282 Å and c = 12.960 Å (Schutte et al., Journal of Solid State Chemistry, 1987; COD 9012193). The relaxed volume is 7.3% larger. In the measured cell, the relaxed fractional coordinates put every atom within 0.11 Å of its measured place."], "notes_on_the_results": {"notes": ["Relaxed WSe₂: space group P6_3/mmc, 6 atoms in the primitive cell, 21.62 Å³ per atom, 8.75 g/cm³", "Neighbours: W has 6 Se at 2.53 Å and 6 W at 3.30 Å [WSe₆ trigonal prism]. Se has 3 W at 2.53 Å.", "The strongest bonds, judged by their lengths, form layers, and the shortest contact between those is Se–Se at 4.03 Å.", "Formation energy: −0.629 eV per atom, from bcc W (space group Im-3m) and trigonal Se (space group P3_121).", "Magnetism: no moments.", "r²SCAN had relaxed the crystal to 21.76 Å³ per atom.", "Band gap (r²SCANh): 1.80 eV, indirect, from Γ to a point near k = (0.18, 0.18, 0). The least direct gap is 2.02 eV, at K. On this structure r²SCAN's gap is 1.35 eV, and its least direct gap is 1.62 eV. Here k is in the reciprocal axes of the conventional cell."]}, "run_times": {"this_calculation": ["r²SCAN single point, 3 runs (6 atoms): from 6 s (72 k-points) to 12 s (576 k-points) on 4 vCPUs (Intel Xeon), summing to 29 s.", "r²SCAN relaxation, 2 runs (6 atoms): 10 s (363 k-points, 4 steps) and 13 s (98 k-points, 7 steps) on 4 vCPUs (Intel Xeon).", "r²SCANh relaxation (6 atoms, 72 k-points, 5 steps): 57 s on 16 vCPUs (Intel Xeon).", "r²SCAN single point with band energies, 2 runs (6 atoms, 98 k-points): 5 s (bands at 63 k-points) and 7 s (bands at 18 k-points) on 4 vCPUs.", "r²SCANh single point with band energies (6 atoms, 128 k-points, bands at 2 k-points): 23 s on 16 vCPUs (AMD EPYC).", "Together these used 26 vCPU-minutes."]}}